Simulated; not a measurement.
{"material": "amorphous SiO₂/largely crystalline HfO₂ with an oxide layer of 50% Be and 50% V", "family": "dipole layers between amorphous silica and largely crystalline hafnia", "design": {"dopant": "V", "codopant": "Be", "share": 50}, "added_cations_1e14_per_cm2": {"Be": 3.63, "V": 3.63}, "method": "Learned potentials made this structure. NEP89 quenched the two films, and PET-MAD relaxed them, and then, with every mass set to 25 u, melted the middle of the stack at 5000 K, held it at 3200 K for 4.5 ps, cooled it to 1400 K in 9 ps and then to 100 K, and relaxed it. r²SCAN at 500 eV (PAW, Γ point, dipole correction) then relaxed it for up to 12 steps, towards 0.12 eV/Å. Atoms tagged 0 stayed where the potentials put them, and those tagged 2 moved as one body. The undoped stacks' and crystalline oxides' values were calculated beforehand in the DFT code, with the same PAW files. A threshold shift is the vacuum step of a blank, which is the same stack with a layer of HfO₂, less this stack's.", "check_against_measurements": "This method missed its check: for six elements, differences between mean shifts were 0.32 V off, where 0.25 was allowed and predicting no change gives 0.44. That supports a large change's direction, and not its size. The other quantities are unchecked. No measured shift was compared for Be. No measured shift was compared for V.", "limits": "There is no silicon channel, gate metal or fixed charge, and the layer was put at the interface by hand. The potentials have no explicit long-range electrostatics. PET-MAD's energies favour large dipoles more than r²SCAN's do, so it probably exaggerates differences between layers. The slab's free faces can set its gap. The melt's height is fixed by an assumed volume for each oxide, which the added thickness mostly repeats.", "note": "This is one small glass. Its step scatters from glass to glass by 0.6 to 1.2 V, depending on the layer, so only the mean of many is a prediction. A state's shares are as the DFT code divides it among the atoms, and another division would give other shares.", "zero_of_the_shifts": "The blank only adds HfO₂ to HfO₂, which should shift nothing, yet its vacuum step lies 0.26 ± 0.05 V from that of the stack with no layer, for an unknown cause. So the zero of these shifts is unsure by about that much, and those from the blank were mostly more negative than the measured ones.", "threshold_shift_of_all_cells_V": {"mean": 0.004, "standard_error": 0.084, "cells": 123, "mean_from_the_stack_with_no_layer": 0.261}, "r2SCAN": {"vacuum_step_hafnia_less_silica_eV": -2.613, "slab_gap_eV": 0.933, "highest_filled_state_shares": {"O": 0.94, "Si": 0.05, "Hf": 0.0, "Be": 0.02, "V": 0.0}, "lowest_empty_state_shares": {"O": 0.24, "Si": 0.0, "Hf": 0.03, "Be": 0.0, "V": 0.73}, "threshold_shift_V": 0.986, "largest_force_left_eV_per_angstrom": 0.109, "dopants": {"Be": {"effective_coordination_number": 3.06, "oxygen_bond_angstrom": 1.556, "share_of_its_oxygens_on_Si": 0.75, "share_of_its_oxygens_on_Hf": 0.17}, "V": {"effective_coordination_number": 3.55, "oxygen_bond_angstrom": 1.72, "share_of_its_oxygens_on_Si": 0.5, "share_of_its_oxygens_on_Hf": 0.5}}, "Si_O_Si_bridges": 37, "oxygens_on_one_Si": 22, "O_O_bonds": 0}, "structure_from_the_learned_potentials": {"cell_angstrom": [10.5, 10.5, 29.0], "elements": "O O O Si O Si Si Si O O O O O O Si O Si Si O O O O O O Si O Si O O Si Si Si O Si O O O Si Si O O O O O O O O Si O O O Si O Si O O O O O O Si O Si O Si O Si O Si O Si O O O O O O O Hf O O O O O O Hf Hf Hf O Hf O Hf O O Hf O O O O O O O O O O Hf O O Hf O O O O Hf O Hf Hf O O O O Hf O Hf O O Hf O O O Hf Hf O O Hf Hf Hf Hf O Hf Hf O O Hf O O Be O Be O V O O O O O V V O Be O Be O V O O", "tags": "1010001111111110011110001100010101011111001110111010111000000010011100001121121121221222111112221212112112221122111122222121122111112122222122211111111111111111111111", "positions_angstrom": [[4.667, 7.523, 11.572], [4.009, 0.845, 5.834], [5.996, 1.633, 13.547], [4.506, 9.771, 5.949], [3.148, 3.468, 6.302], [2.521, 4.906, 6.898], [2.795, 4.519, 9.716], [8.042, 2.051, 9.643], [5.258, 5.046, 15.433], [9.634, 5.186, 11.106], [7.077, 2.721, 15.572], [10.005, 9.476, 14.947], [1.17, 4.091, 9.685], [9.593, 8.341, 12.315], [3.75, 5.742, 15.481], [4.399, 2.02, 8.194], [7.486, 9.611, 6.14], [5.045, 2.361, 9.654], [5.151, 4.967, 12.139], [4.518, 1.086, 15.788], [7.201, 9.46, 12.264], [7.993, 0.663, 5.999], [10.472, 0.589, 6.384], [8.596, 8.468, 5.726], [4.842, 0.656, 14.222], [7.276, 7.22, 11.115], [9.773, 7.464, 6.282], [3.448, 8.718, 5.238], [9.188, 4.302, 8.412], [2.036, 10.456, 13.625], [3.411, 1.947, 6.897], [10.023, 4.142, 9.86], [0.634, 7.739, 5.393], [7.415, 2.215, 14.078], [2.069, 1.305, 7.555], [3.44, 0.734, 13.382], [1.2, 6.945, 12.69], [8.261, 8.532, 11.437], [0.689, 8.231, 11.914], [6.618, 2.877, 9.379], [2.666, 6.396, 6.19], [0.243, 10.16, 8.779], [8.802, 8.842, 9.931], [3.892, 3.429, 10.159], [7.959, 3.519, 13.194], [9.349, 5.873, 6.209], [5.884, 9.365, 10.102], [9.992, 0.605, 14.856], [0.763, 8.064, 10.289], [8.902, 1.745, 8.278], [5.122, 1.166, 10.686], [9.834, 4.478, 6.923], [2.84, 5.603, 10.927], [9.313, 5.788, 15.844], [7.713, 0.762, 10.48], [1.863, 9.152, 7.078], [10.144, 7.732, 7.859], [6.03, 9.548, 5.368], [9.42, 3.087, 6.118], [0.948, 4.583, 7.072], [9.185, 1.55, 6.677], [3.348, 5.159, 8.255], [5.861, 7.698, 10.511], [7.209, 9.273, 7.703], [2.166, 7.961, 5.964], [9.552, 7.313, 16.413], [10.23, 8.682, 9.197], [9.228, 2.864, 10.479], [1.078, 0.036, 7.439], [4.611, 9.432, 7.547], [5.838, 8.989, 8.501], [5.655, 7.423, 8.89], [0.148, 3.546, 12.961], [7.68, 5.486, 15.91], [1.756, 4.307, 23.71], [0.747, 9.32, 17.843], [8.361, 7.705, 19.961], [4.194, 0.798, 23.76], [4.526, 0.55, 17.647], [0.37, 4.753, 19.953], [1.791, 2.56, 21.753], [3.419, 5.97, 13.909], [1.754, 0.807, 23.706], [7.007, 7.801, 23.71], [10.083, 2.647, 18.66], [5.632, 4.301, 22.236], [0.384, 4.303, 22.234], [8.3, 6.05, 23.334], [1.134, 6.547, 17.915], [7.09, 2.533, 19.673], [4.385, 7.151, 16.143], [9.816, 7.65, 18.492], [0.701, 7.869, 20.079], [4.197, 4.3, 23.76], [5.632, 0.799, 22.238], [9.445, 0.802, 23.762], [5.82, 5.838, 18.112], [1.793, 9.551, 21.752], [3.301, 7.624, 19.515], [9.448, 4.302, 23.76], [8.215, 0.868, 19.544], [3.105, 1.066, 19.069], [9.764, 2.554, 21.944], [8.636, 1.148, 14.142], [2.265, 9.468, 14.909], [8.298, 9.549, 23.336], [9.768, 9.555, 21.946], [4.515, 2.549, 21.947], [7.331, 9.449, 19.639], [3.029, 4.361, 19.479], [7.042, 6.052, 21.751], [9.766, 6.052, 21.941], [0.602, 0.385, 19.944], [2.041, 6.059, 19.622], [5.914, 7.753, 19.981], [0.901, 8.521, 15.906], [8.297, 2.552, 23.337], [4.517, 9.548, 21.944], [7.043, 9.546, 21.753], [7.007, 4.304, 23.707], [1.756, 7.8, 23.704], [4.847, 7.836, 18.128], [1.793, 6.048, 21.748], [6.27, 3.935, 16.819], [6.713, 7.897, 16.756], [4.517, 6.049, 21.944], [0.381, 0.805, 22.237], [1.269, 6.644, 15.317], [10.297, 4.748, 16.615], [5.712, 4.093, 20.191], [9.915, 0.6, 18.308], [3.973, 2.739, 19.82], [9.448, 7.8, 23.757], [5.62, 1.105, 20.158], [0.384, 7.801, 22.232], [5.635, 7.799, 22.237], [3.048, 6.049, 23.332], [3.047, 2.551, 23.335], [4.197, 7.799, 23.761], [7.151, 5.963, 19.645], [3.048, 9.548, 23.334], [7.04, 2.55, 21.754], [7.004, 0.8, 23.707], [2.045, 9.508, 19.458], [5.884, 9.686, 18.23], [6.646, 7.454, 14.145], [6.478, 8.958, 13.529], [10.084, 1.098, 16.406], [0.693, 6.348, 13.937], [0.831, 1.001, 14.006], [9.578, 4.211, 18.915], [8.766, 9.395, 18.193], [1.532, 9.559, 12.353], [3.406, 9.365, 17.783], [9.68, 5.708, 14.167], [5.237, 2.585, 18.111], [3.97, 5.993, 12.211], [6.318, 6.794, 15.623], [2.752, 4.962, 16.43], [1.284, 5.557, 16.587], [8.801, 5.863, 18.44], [6.346, 0.262, 10.895], [8.399, 4.177, 20.256], [9.397, 4.45, 12.734], [5.445, 9.687, 14.287], [7.756, 3.553, 18.052]]}, "structure_after_r2SCAN": {"cell_angstrom": [10.5, 10.5, 29.0], "elements": "O O O Si O Si Si Si O O O O O O Si O Si Si O O O O O O Si O Si O O Si Si Si O Si O O O Si Si O O O O O O O O Si O O O Si O Si O O O O O O Si O Si O Si O Si O Si O Si O O O O O O O Hf O O O O O O Hf Hf Hf O Hf O Hf O O Hf O O O O O O O O O O Hf O O Hf O O O O Hf O Hf Hf O O O O Hf O Hf O O Hf O O O Hf Hf O O Hf Hf Hf Hf O Hf Hf O O Hf O O Be O Be O V O O O O O V V O Be O Be O V O O", "tags": "1010001111111110011110001100010101011111001110111010111000000010011100001121121121221222111112221212112112221122111122222121122111112122222122211111111111111111111111", "positions_angstrom": [[4.681, 7.538, 11.549], [4.009, 0.845, 5.834], [6.108, 1.738, 13.426], [4.506, 9.771, 5.949], [3.148, 3.468, 6.302], [2.521, 4.906, 6.898], [2.802, 4.514, 9.705], [8.055, 2.075, 9.637], [5.396, 5.173, 15.384], [9.689, 5.238, 11.066], [7.187, 2.806, 15.478], [10.153, 9.639, 14.888], [1.185, 4.071, 9.68], [9.66, 8.333, 12.294], [3.875, 5.838, 15.452], [4.399, 2.02, 8.194], [7.486, 9.611, 6.14], [5.052, 2.374, 9.641], [5.17, 4.994, 12.062], [4.589, 1.317, 15.626], [7.284, 9.489, 12.266], [7.993, 0.663, 5.999], [10.472, 0.589, 6.384], [8.596, 8.468, 5.726], [4.922, 0.796, 14.089], [7.304, 7.236, 11.126], [9.773, 7.464, 6.282], [3.448, 8.718, 5.238], [9.188, 4.302, 8.412], [2.129, 10.566, 13.467], [3.411, 1.947, 6.897], [10.043, 4.148, 9.839], [0.634, 7.739, 5.393], [7.518, 2.324, 13.97], [2.069, 1.305, 7.555], [3.534, 0.844, 13.227], [1.344, 7.048, 12.653], [8.308, 8.54, 11.436], [0.752, 8.289, 11.857], [6.624, 2.891, 9.377], [2.666, 6.396, 6.19], [0.243, 10.16, 8.779], [8.823, 8.85, 9.93], [3.901, 3.437, 10.158], [8.024, 3.673, 13.144], [9.349, 5.873, 6.209], [5.919, 9.373, 10.1], [10.118, 0.762, 14.734], [0.795, 8.059, 10.247], [8.902, 1.745, 8.278], [5.127, 1.174, 10.671], [9.834, 4.478, 6.923], [2.841, 5.612, 10.911], [9.466, 5.97, 15.798], [7.733, 0.795, 10.489], [1.863, 9.152, 7.078], [10.144, 7.732, 7.859], [6.03, 9.548, 5.368], [9.42, 3.087, 6.118], [0.948, 4.583, 7.072], [9.185, 1.55, 6.677], [3.348, 5.159, 8.255], [5.893, 7.705, 10.503], [7.209, 9.273, 7.703], [2.166, 7.961, 5.964], [9.707, 7.5, 16.33], [10.24, 8.683, 9.181], [9.235, 2.896, 10.476], [1.078, 0.036, 7.439], [4.611, 9.432, 7.547], [5.838, 8.989, 8.501], [5.655, 7.423, 8.89], [0.2, 3.602, 12.9], [7.838, 5.658, 15.834], [2.032, 4.548, 23.584], [0.965, 9.564, 17.72], [8.561, 7.972, 19.856], [4.471, 1.039, 23.634], [4.707, 0.767, 17.473], [0.608, 4.994, 19.795], [2.067, 2.802, 21.627], [3.483, 5.978, 13.892], [2.031, 1.048, 23.58], [7.284, 8.043, 23.585], [10.374, 2.87, 18.519], [5.909, 4.542, 22.111], [0.66, 4.545, 22.108], [8.577, 6.291, 23.208], [1.335, 6.805, 17.814], [7.384, 2.777, 19.552], [4.506, 7.27, 16.083], [10.008, 7.892, 18.412], [0.932, 8.105, 19.972], [4.474, 4.541, 23.635], [5.908, 1.04, 22.112], [9.722, 1.044, 23.636], [6.05, 6.067, 17.998], [2.069, 9.793, 21.626], [3.522, 7.855, 19.392], [9.724, 4.543, 23.634], [8.498, 1.108, 19.427], [3.369, 1.261, 18.985], [10.04, 2.796, 21.818], [8.756, 1.281, 14.017], [2.389, 9.586, 14.754], [8.575, 9.791, 23.21], [10.045, 9.796, 21.821], [4.792, 2.791, 21.821], [7.538, 9.727, 19.495], [3.297, 4.598, 19.438], [7.319, 6.294, 21.625], [10.043, 6.294, 21.815], [0.855, 0.62, 19.818], [2.278, 6.289, 19.5], [6.128, 8.015, 19.852], [1.066, 8.677, 15.813], [8.574, 2.793, 23.211], [4.794, 9.79, 21.818], [7.32, 9.788, 21.628], [7.283, 4.545, 23.581], [2.033, 8.042, 23.578], [5.072, 8.071, 18.01], [2.07, 6.29, 21.622], [6.494, 4.09, 16.71], [6.837, 8.112, 16.607], [4.794, 6.291, 21.818], [0.658, 1.047, 22.111], [1.42, 6.772, 15.274], [10.431, 4.944, 16.666], [5.979, 4.319, 20.062], [10.155, 0.82, 18.17], [4.23, 2.959, 19.706], [9.725, 8.041, 23.631], [5.925, 1.328, 20.055], [0.66, 8.042, 22.106], [5.912, 8.04, 22.111], [3.324, 6.29, 23.207], [3.324, 2.793, 23.21], [4.474, 8.04, 23.635], [7.379, 6.19, 19.526], [3.325, 9.79, 23.209], [7.317, 2.792, 21.628], [7.28, 1.042, 23.581], [2.285, 9.746, 19.326], [6.096, 9.953, 18.081], [6.657, 7.519, 14.043], [6.512, 9.047, 13.491], [10.213, 1.318, 16.264], [0.863, 6.437, 13.9], [0.953, 1.13, 13.872], [9.864, 4.444, 18.689], [8.978, 9.632, 18.068], [1.568, 9.656, 12.234], [3.618, 9.583, 17.633], [9.864, 5.792, 14.155], [5.448, 2.782, 17.99], [3.985, 6.014, 12.173], [6.43, 6.924, 15.557], [2.892, 5.094, 16.451], [1.465, 5.764, 16.556], [8.992, 6.121, 18.343], [6.359, 0.297, 10.836], [8.658, 4.409, 20.075], [9.483, 4.558, 12.702], [5.504, 9.821, 14.243], [8.029, 3.731, 17.889]]}, "run_times": ["melt and quench of 2 cells with the learned potential PET-MAD, 64 runs (166 atoms): 1,975 to 5,824 s each on 4 vCPUs (AMD EPYC, Intel Xeon).", "r²SCAN relaxation, 127 runs (166 atoms): 112 to 1,187 s each on 16 vCPUs (AMD EPYC, Intel Xeon).", "HSE06 single point, 4 runs (166 atoms): 580 to 856 s each on 16 vCPUs (AMD EPYC, Intel Xeon)."]}